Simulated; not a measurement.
{"formula": "CaRhGe", "space_group": "P2_1/c", "property": "relaxed structure and formation energy", "method": {"name": "r²SCAN", "program": "dft", "known_error": "On alloys and other crystals with few anions or none in our tests, it missed measured formation enthalpies by 0.05 eV per atom and volumes by 1.5% on average. Its competing phases and elements may have used any of our builds. Put on one zero, their energies agreed within 0.13 meV per atom in nine of ten, but about one magnetic run in fifty ended in another state."}, "notes": ["A learned potential took the relaxation's first steps, and DFT finished it. No distortion of lower symmetry was looked for, except any that an order of spins or orbitals brings, so the crystal may be unstable against one.", "The hull is built from a list of measured and predicted phases of these elements, in the same method. Most of those were relaxed by a learned potential and then loosely by DFT, which in a few left the potential's cell as it was.", "In our tests the cohesive energies of 22 transition metals missed by 0.4 eV per atom on average, and a compound carries its elements' errors in proportion.", "The states at the Fermi level are averaged over about 0.1 eV.", "The formation energy is relative to fcc Ca, fcc Rh and diamond Ge."], "structure": {"cell": {"a": 5.935, "b": 5.714, "c": 7.744, "beta": 114.44}, "sites": [["Ca", "4e", 0.2058, 0.1333, 0.3853], ["Rh", "4e", 0.3963, 0.6063, 0.3069], ["Ge", "4e", 0.228, 0.6329, 0.5397]], "relaxed_in": "r²SCAN", "before_relaxation": {"source": "a calculated one from the Alexandria database", "space_group": "P2_1/c", "cell": {"a": 5.957, "b": 5.741, "c": 7.795, "beta": 114.35}, "sites": [["Ca", "4e", 0.2069, 0.1322, 0.3856], ["Rh", "4e", 0.3955, 0.6048, 0.3053], ["Ge", "4e", 0.2236, 0.6323, 0.5381]]}}, "values": {"formation_energy_eV_per_atom": -0.794, "energy_above_hull_meV_per_atom": 36, "cohesive_energy_eV_per_atom": 4.6, "band_gap_eV": 0.0, "states_at_fermi_level_per_eV_per_atom": 0.32, "unenhanced_sommerfeld_coefficient_mJ_per_K2_per_mol_of_atoms": 0.76, "density_g_per_cm3": 5.99, "volume_Å3_per_atom": 19.92, "magnetic_order": "none", "dimensions_of_bonding": 3, "is_polar": false, "nearest_neighbours_Å": {"Rh–Ge": 2.4, "Ca–Rh": 2.97}, "neighbours": {"Ca": "6 Rh at 2.97 to 3.36 Å, 6 Ge at 3.08 to 3.43 Å and 4 Ca (1 at 3.54, 2 at 3.78 and 1 at 3.88 Å)", "Rh": "3 Ge (1 at 2.40, 1 at 2.41 and 1 at 2.46 Å), 6 Ca at 2.97 to 3.36 Å and 1 Rh at 2.98 Å", "Ge": "3 Rh (1 at 2.40, 1 at 2.41 and 1 at 2.46 Å), 1 Ge at 2.94 Å and 6 Ca at 3.08 to 3.43 Å"}, "lowest_mixture_of_other_formulas": [{"formula": "Ca3Rh2Ge2", "space_group": "Pbcm", "share_of_atoms": 0.583, "formation_energy_eV_per_atom": -0.805, "structure_is_from": "Alexandria"}, {"formula": "CaRh2Ge2", "space_group": "I4/mmm", "share_of_atoms": 0.417, "formation_energy_eV_per_atom": -0.867, "structure_is_from": "the Materials Project"}], "energy_above_that_mixture_meV_per_atom": 36}, "notes_on_the_results": {"notes": ["Another structure of this formula, one from OQMD in space group P4/nmm, lies 23 meV per atom below the crystal. That structure has a formation energy of −0.817 eV per atom and 20.2 Å³ per atom, and is listed with 6 atoms in its primitive cell. On its own mesh of k-points, that structure's gap is zero in r²SCAN.", "No lower state came from starting with parallel spins."]}, "run_times": {"relaxation_and_ground_state": ["The learned potential PET-MAD, first guess at the structure, which DFT may not use (12 atoms): 15 s on 4 vCPUs (AMD EPYC).", "r²SCAN single point, 2 runs (12 atoms): 15 s (36 k-points, spin-polarised) and 17 s (150 k-points, light settings) on 4 vCPUs (Intel Xeon).", "r²SCAN single point, 3 runs (12 atoms): from 12 s (150 k-points, spin-polarised, light settings) to 23 s (420 k-points) on 16 vCPUs, summing to 49 s.", "r²SCAN relaxation (12 atoms, 160 k-points, 6 steps): 27 s on 16 vCPUs (Intel Xeon).", "r²SCAN single point with band energies (12 atoms, 200 k-points, bands at 272 k-points): 18 s on 16 vCPUs (AMD EPYC).", "Together these used 28 vCPU-minutes."]}}